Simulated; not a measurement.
{"formula": "BaAg3Ga", "space_group": "Imma", "property": "orbital make-up of the electronic states", "method": {"name": "r²SCAN, with Löwdin's projections of the states", "program": "our DFT code", "known_error": "In our tests on 61 crystals, our DFT code and VASP agreed within 0.05 eV on a centre and 1 point on a share nine times in ten, but another choice of orbitals often changes a share by 10 to 60% of itself, and typically moves a centre by 0.1 eV, or by 0.3 for an early metal's d and 0.7 for a metal's p."}, "notes": ["Our DFT code projects the states on free atoms' orbitals, made orthogonal by Löwdin's method, and our own script averages over energy, so counts and shares are approximate.", "A shell's centre is the mean energy of the middle 80% of its filled states, over all its element's atoms, and its marks are the means around their 10% and 90% points. Its count includes its share of the bonds, so a formally empty shell has one too.", "Energies are from the Fermi level, and states are counted down to −12 eV, or −17 for Ba 5p, Ga 4s and Ga 4p. A shell may have gaps between its marks, so its centre is a mean and needn't be a level. Weight in a distant band can pull a mark far out, and the centre too.", "Densities of states are of both spins, and are converged to about 5%, except beside narrow peaks and in dips. Those at the Fermi level are averaged over about 0.1 eV, so beside a steep edge they take in its tail.", "The rest of the states lies in shells that aren't named, such as most elements' outer s, or in no orbital, as between the atoms. Most metals' empty p shells aren't projected on, so their neighbours' counts and shares take in part of that weight.", "The empty d shell of Ba is projected on for the shares, and not for the counts.", "The d shell of Ba is wide enough to take in part of the neighbours' states, so its weight at the Fermi level can be too high.", "These states are calculated without spin–orbit coupling, which would split Ba 5p."], "structure": {"cell": {"a": 6.27, "b": 9.87, "c": 8.088}, "sites": [["Ba", "4e", 0, 0.25, 0.429], ["Ag", "4e", 0, 0.25, 0.8971], ["Ag", "8g", 0.25, 0.5436, 0.25], ["Ga", "4a", 0, 0, 0]], "relaxed_in": "r²SCAN", "starting_structure": "a calculated one from the Alexandria database"}, "values": {"filled_shells": {"Ba 5p": {"electrons_per_atom": 6.0, "centre_eV": -14.28, "lower_mark_eV": -14.4, "upper_mark_eV": -14.2}, "Ag 4d": {"electrons_per_atom": 9.8, "centre_eV": -5.02, "lower_mark_eV": -5.9, "upper_mark_eV": -4.2}, "Ga 4s": {"electrons_per_atom": 1.4, "centre_eV": -6.68, "lower_mark_eV": -8.3, "upper_mark_eV": -1.9}, "Ga 4p": {"electrons_per_atom": 3.1, "centre_eV": -2.23, "lower_mark_eV": -5.8, "upper_mark_eV": -0.4}}, "states_at_the_fermi_level_per_eV_per_atom": 0.37, "mean_states_per_eV_per_atom_in_ranges_from_the_fermi_level": {"−1.5 to 0 eV": 0.39, "−0.3 to 0 eV": 0.39, "0 to 0.3 eV": 0.35, "0 to 1.5 eV": 0.44}, "shares_at_the_fermi_level_percent": {"Ba 5d": 32, "Ga 4p": 32, "Ag 4d": 7, "Ga 4s": 3, "the rest": 26}, "states_at_the_fermi_level_per_eV_per_atom_of_its_element": {"Ba 5d": 0.58, "Ag 4d": 0.045, "Ga 4s": 0.057, "Ga 4p": 0.58}}, "ground_state": {"method": "r²SCAN", "program": "our DFT code", "energy_above_hull_meV_per_atom": 54, "magnetic_order": "none"}, "notes_on_the_results": {"notes": ["Within 1.5 eV of the Fermi level the density of states, per eV and atom and averaged over about 0.1 eV, is highest (0.61) at the upper end of that range. Within 1.5 eV of the Fermi level it is lowest (0.30) at the lower end of that range.", "The remaining notes are on the crystal's structure and ground state.", "Another structure of this formula, one from Alexandria in space group Fmm2, lies 24 meV per atom below the crystal."]}, "run_times": {"this_property": ["Our DFT code, r²SCAN single point with density of states, 2 runs (10 atoms, 7×7×7 k-mesh, 13×13×13 k-mesh for the density of states): 53 to 78 s each on 16 vCPUs (Intel Xeon).", "Of these, the runs added for the analysis of the shells (methods run: r²SCAN) used 21 vCPU-minutes.", "Of these, the runs added for the analysis of the Fermi level (methods run: r²SCAN) used 14 vCPU-minutes.", "A calculation may also rest on runs that weren't added for it."]}}